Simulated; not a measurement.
{"step": "C2H2* → CHC* + H*", "face": "NiSi₂(111)", "about": "Part of a network of reactions for the thermal atomic layer deposition of NiSi2 on itself. The slab was cut from the crystal at rev-vdW-DF2's lattice (a = 5.437 Å), and is 10.9 Å thick, with its lowest 50% of atoms held and Si outermost. In rev-vdW-DF2 it had the lowest surface energy of 18 endings of 9 low-index faces that aren't polar, each in its smallest cell, at chemical potentials midway between those of the film's equilibria with its two neighbouring solids. In rev-vdW-DF2's tests of this slab with Cl, CO and an adatom, a finer k-mesh than the energies' moved an energy of adsorption by up to 0.02 eV (2.5%), a wider cell (where the site was the same) by 0.009 eV (1.1%), and more held layers by 0.01 eV (1.2%), where the percentages are of those energies' mean size.", "method": "Plane-wave PAW DFT in our DFT code. rev-vdW-DF2 made the structures and vibrations, from starts that learned potentials proposed, and r²SCAN+rVV10, optB88-vdW and RPBE are single points on those structures. optB88-vdW is close kin to rev-vdW-DF2, so their agreement shows little, and RPBE has no dispersion, so it binds large fragments too weakly. A star marks what is adsorbed. Each fragment is alone in its cell on a clean face, where a film that grows is crowded and rough. Energies are electronic, with no zero-point energy unless they say so. The slab is Ni36Si72, with its lowest 54 atoms held, in a cell of 1.15 nm² by 27.5 Å, with a dipole correction. Its k-mesh is 2×2 shifted for structures and 3×3 shifted for energies, which are extrapolated from a Gaussian smearing of 0.2 eV. Each energy had a search for lower electronic states. rev-vdW-DF2's also tested for a magnet, and the other methods have spin only where it found one. Wavenumbers are with the slab held still, so by the reduced mass the stretch of a bond to one of its atoms is too low, by up to about half where that atom is much the lighter. Reactants and products are each at their lowest found, and apart, from runs that aren't among those timed here. Free molecules and solids were relaxed in rev-vdW-DF2 too, in cells and meshes of their own, and each method has one cutoff for them and the slab. Atoms count as bonded within 1.22 times the sum of their covalent radii plus 0.1 Å, and hollows of different stacking aren't told apart.", "search": "The learned potential PET-MAD began 18 scans and 40 guesses with the bonds half made, and refined the lowest, which it also tried at 24 other places. Another learned potential climbed from 32 copies of the lowest tops. DFT tried 2 of the lowest paths, and a lower one may exist. Moves between sites and conformers are taken to be faster than the step. One calculator jumped between all these structures, which is the likely cause of any warning on its trajectory's energy.", "known_errors": ["Against 15 barriers of small molecules on Ru, Rh, Ir and NiAl, derived from measurements (three are those of functionals that match molecular beams, one of them RPBE), the mean absolute error was 0.41 eV (46% of the mean size) in rev-vdW-DF2, 0.50 (55%) in r²SCAN+rVV10, 0.35 (39%) in optB88-vdW and 0.16 (18%) in RPBE. On average rev-vdW-DF2 put the 7 from the gas 0.56 eV (77%) too low, the 5 splittings on the surface 0.29 eV (31%) too low and the 3 recombinations 0.28 eV (22%) too high. In rev-vdW-DF2, 29 differences between them of over 0.2 eV (0.87 on average) were 58% off, and 86% had the right sign. So rev-vdW-DF2 missed our pass mark (0.2 eV and 25%, with differences under 50% off and 85% right in sign). RPBE met it. Trends between faces are barely tested. No measured case had a halogen, a precursor or a large ligand, or was on Mo or a silicide.", "A random 162 steps were searched again on PET-MAD alone, about three times as hard and from another seed. In rev-vdW-DF2 its top was over 0.1 eV lower (about 14% of a typical barrier) in 24, and that much higher in 11. Only 10 of the lower ones were converged saddles that lead to the products, and those were at most 0.5 eV lower.", "As a test of the program alone, VASP made r²SCAN+rVV10 single points on the same structures for 1099 steps of smaller fragments without spin. Its barriers differed from our DFT code's by a mean 0.004 eV (0.6% of their mean size), and by at most 0.03."], "outcome": "The top is a saddle that was converged on DFT's forces, with a negative curvature along its mode. DFT relaxations from its two sides gave the structures before and after it. Those could stop at 0.05 eV/Å, so either may be a shelf and no true minimum.", "top_above_the_reactants_eV": {"rev-vdW-DF2": 1.55, "r²SCAN+rVV10": 1.67, "optB88-vdW": 1.56, "RPBE": 1.51, "range": "0.16 eV, 10% of their mean size (0.12 eV without RPBE)"}, "top_above_the_free_molecule_eV": {"rev-vdW-DF2": -0.36, "r²SCAN+rVV10": -0.46, "optB88-vdW": -0.3, "RPBE": 0.23, "range": "0.69 eV, 204% of their mean size (0.16 eV without RPBE)", "signs": "differ, but only by RPBE's"}, "reaction_energy_eV": {"rev-vdW-DF2": 0.86, "r²SCAN+rVV10": 0.88, "optB88-vdW": 0.81, "RPBE": 0.79, "range": "0.09 eV, 11% of their mean size (0.07 eV without RPBE)", "signs": "agree"}, "rates": {"about": "By transition-state theory, at kT/h over the highest in free energy of the top and the two sides, with no tunnelling, diffusion or count of equivalent paths. Where two fragments meet, a constant is per site, and is to be multiplied by both coverages. The adsorbate's atoms vibrate harmonically on a rigid slab, with imaginary modes and those under 50 cm⁻¹ raised to that, which understates the entropy of what is loosely bound.", "°C": [200, 300, 400], "forward": {"rev-vdW-DF2_zero_point_change_to_the_top_eV": -0.2, "rev-vdW-DF2_prefactor_over_the_top_at_300_°C_per_s": "1.7e+13", "log10_rate_constant_per_s": {"rev-vdW-DF2": [-1.2, 1.4, 3.2], "r²SCAN+rVV10": [-2.5, 0.4, 2.4], "optB88-vdW": [-1.3, 1.3, 3.2], "RPBE": [-0.8, 1.7, 3.5], "range": [1.7, 1.3, 1.1], "range_without_RPBE": [1.3, 1.0, 0.8]}}, "backward": {"rev-vdW-DF2_zero_point_change_to_the_top_eV": -0.07, "rev-vdW-DF2_prefactor_over_the_top_at_300_°C_per_s": "7.6e+12", "log10_rate_constant_per_s": {"rev-vdW-DF2": [6.2, 7.4, 8.3], "r²SCAN+rVV10": [5.2, 6.6, 7.5], "optB88-vdW": [5.6, 6.9, 7.8], "RPBE": [5.9, 7.2, 8.0], "range": [1.0, 0.8, 0.8], "range_without_RPBE": [1.0, 0.8, 0.8]}}, "from_the_gas": {"about": "Of an ideal gas that is trapped at every collision, and then either leaves or takes this step, on 15 sites a nm².", "collisions_per_site_and_s_at_10_Pa": [16000.0, 14000.0, 13000.0], "log10_chance_per_collision": {"rev-vdW-DF2": [0.0, -0.2, -0.5], "r²SCAN+rVV10": [0.0, 0.0, -0.1], "optB88-vdW": [-0.1, -0.4, -0.8], "RPBE": [-5.2, -4.9, -4.7], "range": [5.2, 4.9, 4.6], "range_without_RPBE": [0.1, 0.4, 0.7]}}}, "in_rev-vdW-DF2": {"apart": {"C2H2*": "C to 1 Ni and 1 Si (×2)", "CHC*": "C to 1 Ni and 1 Si; C to 1 Si", "H*": "H to 1 Si"}, "along_the_path": {"before": {"eV_against_the_top_on_the_structures_mesh": -1.59, "parting_C3–H4_Å": 1.1, "bonded": "C to 1 Ni and 1 Si (×2)"}, "top": {"eV_against_the_top_on_the_structures_mesh": 0.0, "parting_C3–H4_Å": 1.5, "bonded": "C to 1 Si; C to 1 Ni and 1 Si; H to 1 Si"}, "after": {"eV_against_the_top_on_the_structures_mesh": -0.9, "parting_C3–H4_Å": 2.98, "bonded": "C to 1 Si; C to 1 Ni and 2 Si; H to 1 Si"}}, "at_the_top": {"bonds_to_the_slab_Å": {"C1–Si(s)": [1.86], "C3–Si(s)": [1.89], "C3–Ni(s)": [2.05], "H4–Si(s)": [1.72]}, "own_bonds_Å": {"C1–H2": 1.09, "C1–C3": 1.38}, "bader_charge_e": -1.72, "bader_charges_e": {"C1": -0.72, "H2": 0.06, "C3": -0.86, "H4": -0.2}, "work_function_eV": {"clean": 4.74, "with_it": 4.67}, "d_band_centre_of_the_bonded_atoms_when_clean_eV": -2.67, "largest_move_of_a_slab_atom_Å": 0.24, "wavenumbers_cm-1": "1229i 178 318 363 497 593 609 843 1057 1199 1287 3044", "structure_Å": "C1 0.00 0.00 1.57; H2 -0.29 -0.07 2.62; C3 1.06 0.72 1.04; H4 2.39 0.10 1.33; Si(s) -0.68 -0.79 0.03; Ni(s) 1.21 0.28 -0.96; Si(s) 1.24 2.39 0.16; Si(s) 3.15 -0.74 0.03"}}, "notes": ["No barrier was sought between the gas and its adsorbed state."], "run_times": ["a search for a fragment's poses with the learned potential PET-MAD (112 atoms): 304 s on 16 vCPUs (AMD EPYC).", "a search for a step's saddles with the learned potential PET-MAD (112 atoms): 757 s on 16 vCPUs (AMD EPYC).", "rev-vdW-DF2 search for a saddle and its ends in our DFT code, with the learned potential PET-MAD choosing the steps (112 atoms): 1,060 s on 16 vCPUs (AMD EPYC).", "rev-vdW-DF2 relaxation of a slab in our DFT code (108 atoms): 33 s on 16 vCPUs (AMD EPYC).", "rev-vdW-DF2 single point on a slab in our DFT code, with a search for lower electronic states, 3 runs (108 to 112 atoms): 26 to 562 s each on 16 vCPUs (AMD EPYC).", "r²SCAN+rVV10 single point on a slab in our DFT code, with a search for lower electronic states, 2 runs (108 to 112 atoms): 128 to 241 s each on 16 vCPUs (AMD EPYC).", "optB88-vdW single point on a slab in our DFT code, with a search for lower electronic states, 2 runs (108 to 112 atoms): 47 to 74 s each on 16 vCPUs (AMD EPYC).", "RPBE single point on a slab in our DFT code, with a search for lower electronic states, 2 runs (108 to 112 atoms): 45 to 55 s each on 16 vCPUs (AMD EPYC).", "searches for saddles and their ends with a learned potential, and not DFT (112 atoms): 12 s on one shared H100.", "rev-vdW-DF2 force constants of an adsorbate by finite differences in our DFT code (112 atoms): 612 s on 16 vCPUs (AMD EPYC)."]}